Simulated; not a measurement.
{"formula": "Y2S2BrCl", "space_group": "Pmm2", "property": "effective masses", "method": {"name": "r²SCAN+rVV10 without spin–orbit coupling or phonons, as the bare bands' conductivity masses, averaged over each edge's carriers at 300 K", "program": "The DFT code and BoltzTraP2 26.3.1", "known_error": "In our tests against HSE06 with spin–orbit coupling, r²SCAN's mean masses were 8% off for the electrons of 12 semiconductors and 13% off for the holes of nine, which were mostly too light."}, "notes": ["The layers lie in the ab plane.", "A carrier's mass is the harmonic mean over directions.", "The distance to the next band is the least at one k-point, among the states within 0.1 eV of the edge.", "Values are capped at 50 mₑ. A heavier mass is only rough, and the interpolation's noise can make it far too light.", "The remaining notes are on the crystal's structure and ground state.", "The gap in r²SCAN+rVV10 is typically 20 to 30% too narrow, by our tests."], "caution": "The crystal's structure or ground state is in some doubt; see the notes after the results.", "values": {"electron_mass_mₑ": 0.96, "electron_masses_by_direction_mₑ": {"along a": 0.65, "along c": 0.99, "along b": 1.8}, "electron_mass_within_layers_mₑ": 0.95, "electron_density_of_states_mass_mₑ": 1.3, "effective_density_of_conduction_states_at_300_K_per_cm3": 3.8e+19, "conduction_bottom_at": "Γ", "distance_to_the_next_conduction_band_eV": 0.05, "hole_mass_mₑ": 0.62, "hole_masses_by_direction_mₑ": {"along b": 0.25, "along a": 1.1, "along c": "over 50"}, "hole_mass_within_layers_mₑ": 0.41, "hole_density_of_states_mass_mₑ": 1.9, "effective_density_of_valence_states_at_300_K_per_cm3": 6.4e+19, "valence_top_at": "Γ", "distance_to_the_next_valence_band_eV": 0.02}, "structure": {"cell": {"a": 4.03, "b": 5.354, "c": 7.711}, "sites": [["Y", "1a", 0, 0, 0], ["Y", "1d", 0.5, 0.5, 0.2982], ["S", "1b", 0, 0.5, 0.0585], ["S", "1c", 0.5, 0, 0.243], ["Br", "1b", 0, 0.5, 0.5518], ["Cl", "1c", 0.5, 0, 0.7746]], "relaxed_in": "r²SCAN+rVV10", "starting_structure": "a calculated one from the Open Quantum Materials Database"}, "ground_state": {"method": "r²SCAN+rVV10", "program": "dft", "energy_above_hull_meV_per_atom": 7, "magnetic_order": "none"}, "notes_on_the_results": {"notes": ["Holes, whose edge lies at Γ: 0.25 mₑ along b, 1.15 along a and 300 along c, with a harmonic mean of 0.62. Within the layers the mass runs from 0.25 mₑ along b to 1.15 along a, with a harmonic mean of 0.41. Their density-of-states mass, with all bands and valleys, is 1.88 mₑ. At the edge's own wavevector, the next band lies 0.08 eV lower. Among the states within 0.1 eV of the edge, that vertical distance falls to about 0.02 eV.", "The remaining notes are on the crystal's structure and ground state.", "The crystal's relaxation moved far from the starting structure."]}, "run_times": {"this_property": ["r²SCAN+rVV10 single point with band energies (6 atoms, 48 k-points, bands at 69 k-points): 9 s on 4 vCPUs (Intel Xeon).", "r²SCAN+rVV10 single point with band energies, 5 runs (6 atoms, 48 k-points): from 10 s (bands at 281 k-points) to 14 s (bands at 320 k-points) on 16 vCPUs (Intel Xeon), summing to 58 s.", "BoltzTraP2, band interpolation and Boltzmann transport (6 atoms, 5 bands, 825 irreducible k-points): 24 s on 4 vCPUs (Intel Xeon).", "Together these used 18 vCPU-minutes."]}}